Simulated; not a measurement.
{"formula": "HfN", "space_group": "Fm-3m", "property": "relaxed structure and ground state", "method": {"name": "PBE+D3", "program": "dft", "in_general": "The crystal is relaxed with density functional theory in a plane-wave PAW code, using PBE+D3, with spin. That is PBE, a GGA functional, with the D3(BJ) correction for dispersion forces. DFT starts from a learned potential's guess (PET-MAD or PET-OMat) where that lies near the starting structure, and from the starting structure too where the guess goes far. A few collinear magnetic orders are tried wherever a moment survives, and the relaxation keeps the starting symmetry unless such an order lowers it. All this is at 0 K, for perfectly ordered crystals, without zero-point energy, spin–orbit coupling or a Hubbard U."}, "structure": {"cell": {"a": 4.517}, "sites": [["Hf", "4a", 0, 0, 0], ["N", "4b", 0.5, 0.5, 0.5]], "relaxed_in": "PBE+D3", "starting_structure": "a measured one from the Crystallography Open Database", "before_relaxation": {"space_group": "Fm-3m", "cell": {"a": 4.518}, "sites": [["Hf", "4a", 0, 0, 0], ["N", "4b", 0.5, 0.5, 0.5]]}}, "values": {"volume_Å3_per_atom": 11.52, "density_g_per_cm3": 13.88, "formation_energy_eV_per_atom": -1.808, "band_gap_eV": 0.0, "magnetic_order": "none"}, "measured": ["Measured at an unlisted temperature: a = 4.518 Å (Rudy, Metallurgical Transactions 1, 1249, 1970; COD 1539063). The relaxed volume is 0.1% smaller."], "notes_on_the_results": {"notes": ["Relaxed HfN: space group Fm-3m, 2 atoms in the primitive cell, 11.52 Å³ per atom, 13.88 g/cm³", "Neighbours: Hf has 6 N at 2.26 Å and 12 Hf at 3.19 Å [HfN₆ octahedron]. N has 6 Hf at 2.26 Å.", "Formation energy: −1.808 eV per atom, from hcp Hf (space group P6_3/mmc) and N₂ molecules.", "Magnetism: no moments. No lower state came from starting with parallel spins.", "Band gap (PBE+D3): none, so it is a metal. The density of states at the Fermi level, averaged over about 0.1 eV, is 0.31 per eV per atom."]}, "run_times": {"this_calculation": ["PBE+D3 single point, 4 runs (2 atoms): from 1 s (7×7×7 k-mesh, spin-polarised) to 2 s (13×13×13 k-mesh, spin-polarised, light settings) on 4 vCPUs (Intel Xeon), summing to 5 s.", "PBE+D3 relaxation, 2 runs (2 atoms, 4 steps): 3 s (16×16×16 k-mesh) and 5 s (21×21×21 k-mesh) on 4 vCPUs (Intel Xeon).", "PBE+D3 single point with band energies (2 atoms, 12×12×12 k-mesh, bands at 298 k-points): 2 s on 4 vCPUs (Intel Xeon).", "s-dftd3, D3 dispersion energies at several volumes (2 atoms): 1 s on 4 vCPUs (AMD EPYC).", "Together these used 64 vCPU-seconds."]}}